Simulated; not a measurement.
{"formula": "Pd2O3", "space_group": "Cmmm", "property": "orbital make-up of the electronic states", "method": {"name": "r²SCAN, with Löwdin's projections of the states", "program": "our DFT code", "known_error": "In our tests on 61 crystals, our DFT code and VASP agreed within 0.05 eV on a centre and 1 point on a share nine times in ten, but another choice of orbitals often changes a share by 10 to 60% of itself, and typically moves a centre by 0.1 eV, or by 0.3 for an early metal's d and 0.7 for a metal's p."}, "notes": ["Our DFT code projects the states on free atoms' orbitals, made orthogonal by Löwdin's method, and our own script averages over energy, so counts and shares are approximate.", "A shell's centre is the mean energy of the middle 80% of its filled states, over all its element's atoms, and its marks are the means around their 10% and 90% points. Its count includes its share of the bonds, so a formally empty shell has one too.", "What a shell has below the lowest energy that is counted, as in the 2s bands of N, O and F, is left out, so its count can be short.", "Energies are from the Fermi level, and states are counted down to −12 eV. A shell may have gaps between its marks, so its centre is a mean and needn't be a level. Weight in a distant band can pull a mark far out, and the centre too.", "Densities of states are of both spins, and are converged to about 5%, except beside narrow peaks and in dips. Those at the Fermi level are averaged over about 0.1 eV, so beside a steep edge they take in its tail.", "The rest of the states lies in shells that aren't named, such as most elements' outer s, or in no orbital, as between the atoms. Most metals' empty p shells aren't projected on, so their neighbours' counts and shares take in part of that weight.", "The remaining notes are on the crystal's structure and ground state.", "Without a U, r²SCAN can turn an insulating oxide or halide with moments into a metal.", "r²SCAN can give a metal moments that are too large, or that the real one lacks, and can choose the wrong order."], "caution": "The crystal's structure or ground state is in some doubt; see the notes after the results.", "structure": {"cell": {"a": 7.366, "b": 10.049, "c": 3.07}, "sites": [["Pd", "2a", 0, 0, 0], ["Pd", "2b", 0.5, 0, 0], ["Pd", "4f", 0.25, 0.25, 0.5], ["O", "4j", 0, 0.1411, 0.5], ["O", "8p", 0.1993, 0.3716, 0]], "relaxed_in": "r²SCAN", "starting_structure": "a calculated one from the Open Quantum Materials Database"}, "values": {"filled_shells": {"Pd 4d": {"electrons_per_atom": 8.2, "centre_eV": -3.46, "lower_mark_eV": -7.0, "upper_mark_eV": -1.2}, "O 2p": {"electrons_per_atom": 4.8, "centre_eV": -4.64, "lower_mark_eV": -7.2, "upper_mark_eV": -1.4}}, "states_at_the_fermi_level_per_eV_per_atom": 0.3, "mean_states_per_eV_per_atom_in_ranges_from_the_fermi_level": {"−1.5 to 0 eV": 0.54, "−0.3 to 0 eV": 0.34, "0 to 0.3 eV": 0.26, "0 to 1.5 eV": 0.49}, "shares_at_the_fermi_level_percent": {"Pd 4d": 58, "O 2p": 34, "the rest": 8}, "states_at_the_fermi_level_per_eV_per_atom_of_its_element": {"Pd 4d": 0.43, "O 2p": 0.17}}, "ground_state": {"method": "r²SCAN", "program": "our DFT code", "energy_above_hull_meV_per_atom": 0, "magnetic_order": "ferromagnetic", "kind_of_order_is_decided_in_this_method": false}, "notes_on_the_results": {"notes": ["Within 1.5 eV of the Fermi level the density of states, per eV and atom and averaged over about 0.1 eV, is highest (0.94) at −1.00 eV. Within 1.5 eV of the Fermi level it is lowest (0.24) at +0.35 eV.", "The remaining notes are on the crystal's structure and ground state.", "The magnetic order is undecided, since the lowest states are too close to rank with confidence."]}, "run_times": {"this_property": ["Our DFT code, r²SCAN single point with density of states (10 atoms, 432 k-points, 2,541-point k-mesh for the density of states, spin-polarised): 37 s on 16 vCPUs (AMD EPYC)."]}}